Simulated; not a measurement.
{"formula": "HfIrGe", "space_group": "P-62m", "property": "optical response and colour of a metal", "method": {"name": "r²SCAN", "program": "dft", "known_error": "In our tests on 21 metals, its reflectance near 633 nm missed the measured one by 4 percentage points in the median, but by 19 to 28 in copper, TiN and AuAl₂, and in an earlier test by 38 in VN."}, "notes": ["The spectrum is that of independent particles, without local fields or spin–orbit coupling. The free electrons' damping isn't calculated, but taken as 0.1 eV. The transitions between bands are smeared by 0.1 eV, and their lifetimes, which would smooth peaks and dips, are left out.", "A reflectance is a flat surface's at normal incidence, and the colour is that of its mirror reflection in daylight. They and ε are means over polarisations. The film is free-standing and has that mean ε, and the sunlight is AM1.5G. The sphere is far smaller than the wavelength, and a value for a range is a mean over photon energy. The dip is the lowest clear local minimum from 390 to 750 nm, and its place is only rough.", "The lowest plasmon is taken as the first energy at which ε₁ rises through zero with an ε₂ under 2, or under 5 if that zero is sharp. The strongest peak of energy loss can lie far higher. Over 8 eV ε₁ often grazes zero, so the plasmon can be many eV wide, and another zero could have counted. Its energy hasn't been tested against measurement."], "caution": "Some of these results are doubtful; see the notes after them.", "structure": {"cell": {"a": 6.99, "c": 3.609}, "sites": [["Hf", "3f", 0.3934, 0, 0], ["Ir", "1a", 0, 0, 0], ["Ir", "2d", "1/3", "2/3", 0.5], ["Ge", "3g", 0.7359, 0, 0.5]], "relaxed_in": "r²SCAN", "starting_structure": "a calculated one from the Open Quantum Materials Database"}, "values": {"unscreened_plasma_energy_of_free_electrons_eV": 3.05, "least_unscreened_plasma_energy_over_polarisations_eV": 0.73, "polarisation_of_plasmon_and_onset": "along c", "lowest_plasmon_eV": 18.36, "interband_onset_eV": 0.61, "reflectance_percent": {"450 nm": 47, "550 nm": 44, "633 nm": 48, "650 nm": 48}, "permittivity_at_633_nm": {"ε1": 13, "ε2": 18}, "dip_in_reflectance": {"wavelength_nm": 560, "reflectance_percent": 44}, "interband_ε2": {"0.5 eV": 1.9, "0.75 eV": 3.0, "1 eV": 8.1, "1.25 eV": 10, "1.5 eV": 18, "2 eV": 17, "3 eV": 22, "5 eV": 14}, "colour_CIELAB": {"L*": 73, "a*": 2, "b*": -2, "C*": 3}, "sunlight_absorbed_by_an_opaque_piece_percent": 51, "daylight_through_a_10_nm_film_percent": 25, "width_of_hyperbolic_range_eV": 0.61, "absorption_of_a_small_sphere_in_water_um2_per_um3": {"400 to 700 nm": 7.7, "700 to 1350 nm": 3.6}, "mean_interband_ε2_from_800_to_2500_nm": 8.3}, "ground_state": {"method": "r²SCAN", "program": "dft", "energy_above_hull_meV_per_atom": 15, "magnetic_order": "none"}, "notes_on_the_results": {"notes": ["The free electrons' plasma energy is 3.05 eV (0.7 across c and 5.2 along c). The plasmon is given for light polarised along c, where the crystal conducts best. That polarisation's ε₁ first rises through zero at 1.08 eV, but with an ε₂ of 7.8 that is too damped to count as a plasmon. The lowest zero that is sharp, or has little loss, is the plasmon at 18.36 eV.", "Up to 8 eV, the mean ε₂ of the transitions between bands has local peaks of 23 at 1.7 eV and 23 at 3.4 eV. For light polarised along c, the ε₂ of the transitions between bands first reaches 1 at 0.61 eV. A clear window, in which it stays under 1 just above the plasmon, is looked for only where the plasmon lies under 5 eV.", "At 633 nm, depending on the polarisation, it reflects 46% across c and 51% along c, a contrast of 5 points.", "Between 0.5 and 5 eV, a small sphere of it in water absorbs with its most prominent peak at 1.03 eV, where its cross-section for each volume is 4.9 μm² per μm³ and ε is −2.0 + 8.1i for the polarisation that absorbs most. By 5 eV that cross-section has risen further, to 35. The sphere's plasmon needs ε₁ near −3.5 and a small ε₂.", "From 0.3 eV, the lowest energy that is looked at, to 0.91 eV the crystal is hyperbolic: ε₁ is negative for one polarisation and positive for another, and in both larger in size than ε₂. The loss matters least at 0.54 eV, where ε is 26 + 3.2i across c and −66 + 17i along c. Its upper end is set by the negative ε₁, and just beyond it ε is −7.7 + 8.3i along c.", "Its free electrons move almost only along one direction. Such a metal often opens a gap by a Peierls distortion, which needs a larger cell or less symmetry than the relaxation allows.", "The remaining notes are on the crystal's structure and ground state.", "The crystal lies 15 meV per atom above another structure of this formula, one from the Materials Project in space group Pnma."]}, "run_times": {"this_property": ["r²SCAN single point with independent-particle optics (9 atoms, 588 k-points, 163 bands, k·p interpolation between the k-points): 3.4 min on 4 vCPUs (Intel Xeon)."]}}